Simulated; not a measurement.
{"subject": "A step of wet etching: the Si–O bond of Si(OSiH₃)₂(OH)–OSiH₃, attacked in water by water, helped by F⁻, with 3 further water molecules", "context": "The cluster is a free molecule that stands for one site of SiO₂, with no lattice to hold it. The etchant is met in ammonium fluoride. Clusters and etchants are crossed systematically, so this needn't be a workable etch, and one step's rate isn't a film's etch rate.", "cluster_smiles": "O[Si:1](O[SiH3])(O[SiH3])[O:2][SiH3]", "etchant_smiles": "[OH2:3].[F-]", "numbered_atoms": "1 is the centre, 2 leaves it, and 3 or an atom like it attacks. Protons on N, O, S and halogens are free to move, so the names are of the starting forms.", "total_charge": -1, "method": {"search": "A learned potential (OrbMol-v2), with a correction for the solvent that we fitted to DFT, searched at random for the complexes, intermediates and saddles, with protons passing directly or by way of the other molecules. It kept only paths on which the named etchant breaks the named bond, though a water may bind the centre too, and which leave the cluster's other bonds whole. So an attack by another of the molecules, on another bond or on a capping group may be faster. Most of that search ran on a quicker network that we taught to copy the potential, which then refined the lowest. All structures are closed shells, so no path by way of radicals, or of the solid's own electrons and holes, was searched.", "structures_and_vibrations": "B3LYP-D4 in PySCF, in a C-PCM continuum of water with SMD's radii (but at least 2 Å for metals), then converged the lowest candidates, followed each saddle downhill to both its ends by relaxations in short steps, and gave the vibrations, by differences of its forces. Its basis is def2-SVP on H to F, and def2-TZVP on heavier atoms without the main groups' f functions, with diffuse functions on N, chalcogens and halogens. Every structure, vibration and energy here is from DFT or beyond. ", "energies": "Final energies are single points by PySCF, in the def2-TZVPD basis with density fitting, in SMD's continuum of water at 25 °C, with SMD18's radii for Br and I and at least 2 Å for each metal. Elements past Kr have def2's scalar-relativistic core potentials, and there is no other relativity, no spin–orbit coupling and no counterpoise correction. The second continuum is C-PCM, with 1.2 times the van der Waals radii (1.32 Å for H, and at least 2.4 Å for metals) and no surface tensions. The values in a vacuum are on the same structures. There most ions with two or more negative charges don't bind their last electrons, which only the basis holds in. CCSD(T) is a composite estimate of its basis limit in a vacuum, with ωB97M-V's solvation energy added: Hartree–Fock in quadruple zeta, MP2's correlation extrapolated from triple and quadruple zeta (both by PySCF), and Psi4's DLPNO-CCSD(T) less its local MP2 in triple zeta, with its normal cut-offs, but for a tight one on pairs and looser ones on triples. The bases are jun-cc-pV(n+d)Z for H, B to F and Al to Cl, cc-pwCVnZ for the d block, and aug-cc-pwCVnZ less its highest diffuse shell for the heavier p block, with core potentials from Cu on. The d block's outer cores and the heavier p block's d shells are correlated, and other cores are frozen. On 14 small reactions of ours, the local approximation was 0.014 eV (0.6% of their mean size) from canonical CCSD(T) on average, and at most 0.04 eV (3%), and bound every complex a little too weakly.", "charges_and_bond_orders": "Charges, Wiberg's bond orders (both in intrinsic atomic orbitals) and frontier levels are ωB97M-V's in SMD. Atoms are numbered by their lines in that point's own structure, and angles are in degrees.", "free_energies": "A free energy adds to each method's energy the zero-point and thermal terms of a rigid rotor and harmonic oscillator, with Grimme's free-rotor entropy for soft modes, at 1 mol/L. Each state is the lowest arrangement that was found for it, with no symmetry number or entropy of conformers, so values are for one bond. Changes of conformer and of hydrogen bonds, the moves of protons away from an intermediate's centre or within the reactants' and products' complexes, and a metal's uptake of water are all taken to be fast.", "barriers_and_rates": "The barrier is the largest rise in free energy along the path, from the separate reactants, their complex, or any intermediate that is reached before that rise's top. B3LYP-D4, with estimated thermal terms, judges which minima off the path are so reached. But where such a minimum seemed deep enough to raise the barrier, and its way in lay within about 30 kJ/mol of that top, ωB97M-V at 25 °C settles it for all methods. Every method's barrier is along the path that is lowest by ωB97M-V, which needn't be its own lowest. Rates are Eyring's, with no tunnelling or recrossing. The continuum is that of pure water at 25 °C at every temperature, which is a rough stand-in for a hot or concentrated bath, and its own entropy is counted in the energy. Bringing molecules together costs a gas's entropy here, so a barrier from the separate reactants probably grows too fast with temperature, by roughly 15 kJ/mol in 100 K, and these rates give no reliable activation energy."}, "known_errors": "These calculations missed their check against measurements, in every method. On 31 measured rates of molecules in water, ωB97M-V's barriers are 13 kJ/mol (17%) off on average, which is over a hundredfold in rate. It orders 49 of 53 clearly different pairs of molecules' rates rightly, but its differences are about as far off as the measured ones are large. Against 19 etch rates of Si, Ge and their compounds, each taken as one site's barrier, it's 27 kJ/mol (30%) off, and orders only 16 of 21 clear pairs rightly, so it doesn't predict selectivities. Its 22 activation energies are 30 kJ/mol (51%) too low on average. No molecule tested an oxidation, fluoride's attack on Si, or any bond of Si or Ge but Si–O, and nothing tested HfO₂, ZrO₂, a low-k film or any III–V compound but AlN. For Si–O bonds, ωB97M-V's barriers are 13 kJ/mol (19%) too high on average for four methylsiloxanes with H₃O⁺ and OH⁻, but 30 (30%) too low against six etch rates of silica. Water's own path also runs in such a bath, so a barrier above water's doesn't mean that this etchant slows the step. In our own tests, three new searches in place of the one, with an earlier and less thorough way of following them up, moved 102 barriers by 4 kJ/mol (6%) on average, 13 of them by over 10, and by at most 26. Converging and vibrating the structures again in a triple-zeta basis on every atom moved 21 smaller cases' barriers by 1.2 kJ/mol (1.4%) on average, and by at most 4. The forces leave out the grid's response. Adding it, on a finer grid, moved 34 structures' free energies by 0.3 kJ/mol on average (0.4% of a typical barrier), and by at most 3.", "separate_reactants": {"about": "The zero of every level is the cluster alone at 1 mol/L, and the etchant together with its waters at 1 mol/L, each in the continuum. The etchant's waters are arranged as in a further search, for forms with fewer hydrogen bonds, whose softer vibrations lower the free energy. ", "cluster": {"centre": "Si2", "centre's_charge": 1.96, "centre's_neighbours": [{"atoms": "Si2–O7", "group": "O(Si), which leaves", "length_ang": 1.622, "bond_order": 0.72, "charge": -1.02, "hydrogen_bonds_accepted": 0}, {"atoms": "Si2–O1", "group": "OH", "length_ang": 1.63, "bond_order": 0.76, "charge": -0.91, "hydrogen_bonds_accepted": 0, "angle_from_the_leaving_atom": 111}, {"atoms": "Si2–O3", "group": "O(Si)", "length_ang": 1.622, "bond_order": 0.72, "charge": -1.02, "hydrogen_bonds_accepted": 0, "angle_from_the_leaving_atom": 109}, {"atoms": "Si2–O5", "group": "O(Si)", "length_ang": 1.616, "bond_order": 0.73, "charge": -1.02, "hydrogen_bonds_accepted": 0, "angle_from_the_leaving_atom": 110}], "highest_filled_eV": -11.045, "lowest_empty_eV": 0.694}, "etchant_with_its_waters": {"molecules": "F⁻ + 4 H₂O", "highest_filled_eV": -11.175, "imaginary_modes_counted_as_real_per_cm": ["52i", "10i"]}}, "mechanism": "associative: the centre takes a new group, and the bond breaks afterwards", "lowest_path_found": [{"point": "the reactants' complex", "molecules": "Si₄H₁₀O₄ + F⁻ + 4 H₂O", "free_energy_at_25_C_kJ_per_mol": {"ωB97M-V": 38.3, "PBE0-D3(BJ)": 35.2, "r²SCAN-D4": 29.0, "LC-ωPBE-D3(BJ)": 43.1, "ωB97M-V in C-PCM": 32.1}, "energy_without_thermal_terms_by_ωB97M-V_kJ_per_mol": -51.7, "centre": "Si2", "centre's_charge": 1.93, "centre's_neighbours": [{"atoms": "Si2–O7", "group": "O(Si), which leaves", "length_ang": 1.643, "bond_order": 0.69, "charge": -1.01, "hydrogen_bonds_accepted": 1}, {"atoms": "Si2–O1", "group": "OH", "length_ang": 1.613, "bond_order": 0.81, "charge": -0.93, "hydrogen_bonds_accepted": 1, "angle_from_the_leaving_atom": 112}, {"atoms": "Si2–O3", "group": "O(Si)", "length_ang": 1.62, "bond_order": 0.73, "charge": -1.01, "hydrogen_bonds_accepted": 0, "angle_from_the_leaving_atom": 107}, {"atoms": "Si2–O5", "group": "O(Si)", "length_ang": 1.623, "bond_order": 0.73, "charge": -1.01, "hydrogen_bonds_accepted": 0, "angle_from_the_leaving_atom": 108}]}, {"point": "saddle 1", "what": "Between the two ends of its descents, Si2–O9 forms.", "unstable_mode_per_cm": "113i", "that_mode_mostly_changes": ["Si2–O9"], "free_energy_at_25_C_kJ_per_mol": {"ωB97M-V": 72.9, "PBE0-D3(BJ)": 77.4, "r²SCAN-D4": 66.5, "LC-ωPBE-D3(BJ)": 82.1, "ωB97M-V in C-PCM": 63.8}, "energy_without_thermal_terms_by_ωB97M-V_kJ_per_mol": -19.8, "centre": "Si2", "centre's_charge": 1.88, "centre's_neighbours": [{"atoms": "Si2–O7", "group": "O(Si), which leaves", "length_ang": 1.687, "bond_order": 0.61, "charge": -1.02, "hydrogen_bonds_accepted": 0}, {"atoms": "Si2–O1", "group": "OH", "length_ang": 1.631, "bond_order": 0.78, "charge": -0.92, "hydrogen_bonds_accepted": 0, "angle_from_the_leaving_atom": 99}, {"atoms": "Si2–O3", "group": "O(Si)", "length_ang": 1.647, "bond_order": 0.69, "charge": -1.02, "hydrogen_bonds_accepted": 0, "angle_from_the_leaving_atom": 98}, {"atoms": "Si2–O5", "group": "O(Si)", "length_ang": 1.645, "bond_order": 0.69, "charge": -1.02, "hydrogen_bonds_accepted": 0, "angle_from_the_leaving_atom": 99}, {"atoms": "Si2–O9", "group": "OH₂", "length_ang": 2.285, "bond_order": 0.22, "charge": -0.76, "hydrogen_bonds_accepted": 0, "angle_from_the_leaving_atom": 176}]}, {"point": "intermediate 1", "what": "an adduct", "molecules": "Si₄H₁₂O₅ + F⁻ + 3 H₂O", "free_energy_at_25_C_kJ_per_mol": {"ωB97M-V": 68.5, "PBE0-D3(BJ)": 71.6, "r²SCAN-D4": 60.5, "LC-ωPBE-D3(BJ)": 75.8, "ωB97M-V in C-PCM": 59.0}, "energy_without_thermal_terms_by_ωB97M-V_kJ_per_mol": -29.2, "centre": "Si2", "centre's_charge": 1.86, "centre's_neighbours": [{"atoms": "Si2–O7", "group": "O(Si), which leaves", "length_ang": 1.733, "bond_order": 0.56, "charge": -1.02, "hydrogen_bonds_accepted": 0}, {"atoms": "Si2–O1", "group": "OH", "length_ang": 1.654, "bond_order": 0.75, "charge": -0.92, "hydrogen_bonds_accepted": 0, "angle_from_the_leaving_atom": 93}, {"atoms": "Si2–O3", "group": "O(Si)", "length_ang": 1.668, "bond_order": 0.67, "charge": -1.02, "hydrogen_bonds_accepted": 0, "angle_from_the_leaving_atom": 93}, {"atoms": "Si2–O5", "group": "O(Si)", "length_ang": 1.668, "bond_order": 0.67, "charge": -1.02, "hydrogen_bonds_accepted": 0, "angle_from_the_leaving_atom": 94}, {"atoms": "Si2–O9", "group": "OH₂", "length_ang": 1.936, "bond_order": 0.38, "charge": -0.72, "hydrogen_bonds_accepted": 0, "angle_from_the_leaving_atom": 177}]}, {"point": "saddle 2", "what": "Between the two ends of its descents, H26 moves from O11 to O13 and H30 moves from O13 to F10.", "unstable_mode_per_cm": "544i", "that_mode_mostly_changes": ["O11–H26", "O13–H26", "F10–H30", "O13–H30"], "free_energy_at_25_C_kJ_per_mol": {"ωB97M-V": 87.5, "PBE0-D3(BJ)": 82.0, "r²SCAN-D4": 70.0, "LC-ωPBE-D3(BJ)": 89.3, "ωB97M-V in C-PCM": 75.5}, "energy_without_thermal_terms_by_ωB97M-V_kJ_per_mol": -2.1, "centre": "Si2", "centre's_charge": 1.86, "centre's_neighbours": [{"atoms": "Si2–O7", "group": "O(Si), which leaves", "length_ang": 1.679, "bond_order": 0.65, "charge": -1.01, "hydrogen_bonds_accepted": 0}, {"atoms": "Si2–O1", "group": "OH", "length_ang": 1.69, "bond_order": 0.68, "charge": -0.88, "hydrogen_bonds_accepted": 1, "angle_from_the_leaving_atom": 120}, {"atoms": "Si2–O3", "group": "O(Si)", "length_ang": 1.677, "bond_order": 0.66, "charge": -1.02, "hydrogen_bonds_accepted": 0, "angle_from_the_leaving_atom": 119}, {"atoms": "Si2–O5", "group": "O(Si)", "length_ang": 1.766, "bond_order": 0.54, "charge": -1.03, "hydrogen_bonds_accepted": 0, "angle_from_the_leaving_atom": 91}, {"atoms": "Si2–O11", "group": "OH", "length_ang": 1.8, "bond_order": 0.5, "charge": -0.81, "hydrogen_bonds_accepted": 1, "angle_from_the_leaving_atom": 91}], "other_changing_bonds": [{"atoms": "F10–H30", "length_ang": 1.236, "bond_order": 0.33}, {"atoms": "O11–H26", "length_ang": 1.292, "bond_order": 0.34}, {"atoms": "O13–H26", "length_ang": 1.137, "bond_order": 0.5}, {"atoms": "O13–H30", "length_ang": 1.126, "bond_order": 0.51}]}, {"point": "intermediate 2", "what": "an adduct", "molecules": "Si₄H₁₁O₅⁻ + HF + 3 H₂O", "free_energy_at_25_C_kJ_per_mol": {"ωB97M-V": 76.7, "PBE0-D3(BJ)": 74.9, "r²SCAN-D4": 66.1, "LC-ωPBE-D3(BJ)": 81.5, "ωB97M-V in C-PCM": 68.8}, "energy_without_thermal_terms_by_ωB97M-V_kJ_per_mol": -21.5, "centre": "Si2", "centre's_charge": 1.85, "centre's_neighbours": [{"atoms": "Si2–O7", "group": "O(Si), which leaves", "length_ang": 1.781, "bond_order": 0.52, "charge": -1.01, "hydrogen_bonds_accepted": 1}, {"atoms": "Si2–O1", "group": "OH", "length_ang": 1.693, "bond_order": 0.67, "charge": -0.87, "hydrogen_bonds_accepted": 1, "angle_from_the_leaving_atom": 90}, {"atoms": "Si2–O3", "group": "O(Si)", "length_ang": 1.682, "bond_order": 0.64, "charge": -1.01, "hydrogen_bonds_accepted": 0, "angle_from_the_leaving_atom": 89}, {"atoms": "Si2–O5", "group": "O(Si)", "length_ang": 1.758, "bond_order": 0.55, "charge": -1.03, "hydrogen_bonds_accepted": 0, "angle_from_the_leaving_atom": 179}, {"atoms": "Si2–O12", "group": "OH", "length_ang": 1.698, "bond_order": 0.65, "charge": -0.87, "hydrogen_bonds_accepted": 1, "angle_from_the_leaving_atom": 89}]}, {"point": "saddle 3", "what": "Between the two ends of its descents, H24 moves from F10 to O7.", "unstable_mode_per_cm": "89i", "that_mode_mostly_changes": ["F10–H24", "O7–H24"], "free_energy_at_25_C_kJ_per_mol": {"ωB97M-V": 76.0, "PBE0-D3(BJ)": 77.9, "r²SCAN-D4": 66.7, "LC-ωPBE-D3(BJ)": 83.0, "ωB97M-V in C-PCM": 70.5}, "energy_without_thermal_terms_by_ωB97M-V_kJ_per_mol": -21.8, "note": "By ωB97M-V, with the thermal terms, it lies under a neighbouring minimum, and so is no barrier from that side.", "centre": "Si2", "centre's_charge": 1.86, "centre's_neighbours": [{"atoms": "Si2–O7", "group": "OH(Si), which leaves", "length_ang": 1.885, "bond_order": 0.42, "charge": -0.9, "hydrogen_bonds_accepted": 0}, {"atoms": "Si2–O1", "group": "OH", "length_ang": 1.681, "bond_order": 0.69, "charge": -0.88, "hydrogen_bonds_accepted": 1, "angle_from_the_leaving_atom": 87}, {"atoms": "Si2–O3", "group": "O(Si)", "length_ang": 1.669, "bond_order": 0.65, "charge": -1.0, "hydrogen_bonds_accepted": 0, "angle_from_the_leaving_atom": 85}, {"atoms": "Si2–O5", "group": "O(Si)", "length_ang": 1.728, "bond_order": 0.58, "charge": -1.03, "hydrogen_bonds_accepted": 0, "angle_from_the_leaving_atom": 179}, {"atoms": "Si2–O9", "group": "OH", "length_ang": 1.677, "bond_order": 0.69, "charge": -0.87, "hydrogen_bonds_accepted": 1, "angle_from_the_leaving_atom": 89}], "other_changing_bonds": [{"atoms": "O7–H24", "length_ang": 1.188, "bond_order": 0.43}, {"atoms": "F10–H24", "length_ang": 1.162, "bond_order": 0.39}]}, {"point": "intermediate 3", "what": "an adduct", "molecules": "Si₄H₁₂O₅ + F⁻ + 3 H₂O", "free_energy_at_25_C_kJ_per_mol": {"ωB97M-V": 79.8, "PBE0-D3(BJ)": 82.8, "r²SCAN-D4": 72.0, "LC-ωPBE-D3(BJ)": 86.9, "ωB97M-V in C-PCM": 72.3}, "energy_without_thermal_terms_by_ωB97M-V_kJ_per_mol": -21.0, "centre": "Si2", "centre's_charge": 1.86, "centre's_neighbours": [{"atoms": "Si2–O7", "group": "OH(Si), which leaves", "length_ang": 1.984, "bond_order": 0.35, "charge": -0.86, "hydrogen_bonds_accepted": 0}, {"atoms": "Si2–O1", "group": "OH", "length_ang": 1.655, "bond_order": 0.73, "charge": -0.89, "hydrogen_bonds_accepted": 1, "angle_from_the_leaving_atom": 89}, {"atoms": "Si2–O3", "group": "O(Si)", "length_ang": 1.663, "bond_order": 0.65, "charge": -1.0, "hydrogen_bonds_accepted": 0, "angle_from_the_leaving_atom": 82}, {"atoms": "Si2–O5", "group": "O(Si)", "length_ang": 1.713, "bond_order": 0.6, "charge": -1.03, "hydrogen_bonds_accepted": 0, "angle_from_the_leaving_atom": 177}, {"atoms": "Si2–O9", "group": "OH", "length_ang": 1.674, "bond_order": 0.69, "charge": -0.88, "hydrogen_bonds_accepted": 1, "angle_from_the_leaving_atom": 84}]}, {"point": "saddle 4", "what": "Between the two ends of its descents, Si2–O7 breaks.", "unstable_mode_per_cm": "90i", "that_mode_mostly_changes": ["Si2–O7"], "free_energy_at_25_C_kJ_per_mol": {"ωB97M-V": 82.9, "PBE0-D3(BJ)": 86.8, "r²SCAN-D4": 75.7, "LC-ωPBE-D3(BJ)": 91.7, "ωB97M-V in C-PCM": 75.1}, "energy_without_thermal_terms_by_ωB97M-V_kJ_per_mol": -17.7, "centre": "Si2", "centre's_charge": 1.88, "centre's_neighbours": [{"atoms": "Si2–O7", "group": "OH(Si), which leaves", "length_ang": 2.21, "bond_order": 0.23, "charge": -0.87, "hydrogen_bonds_accepted": 0}, {"atoms": "Si2–O1", "group": "OH", "length_ang": 1.639, "bond_order": 0.76, "charge": -0.9, "hydrogen_bonds_accepted": 1, "angle_from_the_leaving_atom": 85}, {"atoms": "Si2–O3", "group": "O(Si)", "length_ang": 1.647, "bond_order": 0.68, "charge": -1.0, "hydrogen_bonds_accepted": 0, "angle_from_the_leaving_atom": 79}, {"atoms": "Si2–O5", "group": "O(Si)", "length_ang": 1.684, "bond_order": 0.63, "charge": -1.03, "hydrogen_bonds_accepted": 0, "angle_from_the_leaving_atom": 177}, {"atoms": "Si2–O9", "group": "OH", "length_ang": 1.663, "bond_order": 0.71, "charge": -0.88, "hydrogen_bonds_accepted": 1, "angle_from_the_leaving_atom": 81}]}, {"point": "the products' complex", "molecules": "Si₃H₈O₄ + SiH₄O + F⁻ + 3 H₂O", "free_energy_at_25_C_kJ_per_mol": {"ωB97M-V": 38.4, "PBE0-D3(BJ)": 31.6, "r²SCAN-D4": 24.5, "LC-ωPBE-D3(BJ)": 43.8, "ωB97M-V in C-PCM": 30.3}, "energy_without_thermal_terms_by_ωB97M-V_kJ_per_mol": -51.7, "centre": "Si2", "centre's_charge": 1.92, "centre's_neighbours": [{"atoms": "Si2–O7", "group": "OH(Si), which leaves", "length_ang": 3.994, "bond_order": 0, "charge": -0.92, "hydrogen_bonds_accepted": 1}, {"atoms": "Si2–O1", "group": "OH", "length_ang": 1.632, "bond_order": 0.75, "charge": -0.91, "hydrogen_bonds_accepted": 1}, {"atoms": "Si2–O3", "group": "O(Si)", "length_ang": 1.631, "bond_order": 0.71, "charge": -1.01, "hydrogen_bonds_accepted": 0}, {"atoms": "Si2–O5", "group": "O(Si)", "length_ang": 1.63, "bond_order": 0.71, "charge": -1.02, "hydrogen_bonds_accepted": 0}, {"atoms": "Si2–O9", "group": "OH", "length_ang": 1.62, "bond_order": 0.8, "charge": -0.95, "hydrogen_bonds_accepted": 0}]}], "barrier": {"at_25_C_kJ_per_mol": {"ωB97M-V": 87.5, "PBE0-D3(BJ)": 86.8, "r²SCAN-D4": 75.7, "LC-ωPBE-D3(BJ)": 91.7, "ωB97M-V in C-PCM": 75.5}, "range_over_the_methods_kJ_per_mol": 16.2, "that_range_as_percent_of_ωB97M-V's_barrier": 19, "by_ωB97M-V_it_runs": "from the separate reactants to saddle 2", "its_parts_by_ωB97M-V_kJ_per_mol": {"energy_in_a_vacuum": -89.1, "the_continuum": 87.1, "zero_point_energy": 9.9, "thermal_enthalpy": -14.3, "minus_T_times_entropy": 94.0}, "the_same_rise_by_the_structures'_B3LYP-D4_kJ_per_mol": 94.9}, "rates": [{"celsius": 25, "barrier_by_ωB97M-V_kJ_per_mol": 87.5, "log10_of_the_rate_per_second_with_1_mol_per_L_of_etchant": {"ωB97M-V": -2.5, "PBE0-D3(BJ)": -2.4, "r²SCAN-D4": -0.5, "LC-ωPBE-D3(BJ)": -3.3, "ωB97M-V in C-PCM": -0.4}, "log10_of_the_dilute_rate_constant_from_the_separate_reactants_by_ωB97M-V_L_per_mol_s": -2.5}, {"celsius": 80, "barrier_by_ωB97M-V_kJ_per_mol": 103.2, "log10_of_the_rate_per_second_with_1_mol_per_L_of_etchant": {"ωB97M-V": -2.4, "PBE0-D3(BJ)": -2.2, "r²SCAN-D4": -0.6, "LC-ωPBE-D3(BJ)": -2.9, "ωB97M-V in C-PCM": -0.6}}], "another_path": {"mechanism": "associative: the centre takes a new group, and the bond breaks afterwards", "points": ["the reactants' complex", {"point": "saddle 5", "what": "Between the two ends of its descents, Si2–O9 forms and H24 moves from O9 to F10.", "unstable_mode_per_cm": "116i", "that_mode_mostly_changes": ["Si2–O9"], "free_energy_at_25_C_kJ_per_mol": {"ωB97M-V": 93.4, "LC-ωPBE-D3(BJ)": 99.5, "ωB97M-V in C-PCM": 89.4}, "energy_without_thermal_terms_by_ωB97M-V_kJ_per_mol": -1.1, "centre": "Si2", "centre's_charge": 1.88, "centre's_neighbours": [{"atoms": "Si2–O7", "group": "O(Si), which leaves", "length_ang": 1.685, "bond_order": 0.62, "charge": -1.02, "hydrogen_bonds_accepted": 0}, {"atoms": "Si2–O1", "group": "OH", "length_ang": 1.648, "bond_order": 0.76, "charge": -0.89, "hydrogen_bonds_accepted": 0, "angle_from_the_leaving_atom": 96}, {"atoms": "Si2–O3", "group": "O(Si)", "length_ang": 1.639, "bond_order": 0.71, "charge": -1.01, "hydrogen_bonds_accepted": 0, "angle_from_the_leaving_atom": 99}, {"atoms": "Si2–O5", "group": "O(Si)", "length_ang": 1.653, "bond_order": 0.67, "charge": -1.0, "hydrogen_bonds_accepted": 1, "angle_from_the_leaving_atom": 98}, {"atoms": "Si2–O9", "group": "OH₂", "length_ang": 2.213, "bond_order": 0.25, "charge": -0.72, "hydrogen_bonds_accepted": 1, "angle_from_the_leaving_atom": 179}], "other_changing_bonds": [{"atoms": "O9–H24", "length_ang": 1.055, "bond_order": 0.61}, {"atoms": "F10–H24", "length_ang": 1.372, "bond_order": 0.23}]}, "intermediate 2", "saddle 3", "intermediate 3", "saddle 4", "the products' complex"], "barrier_at_25_C_kJ_per_mol": {"ωB97M-V": 93.4, "LC-ωPBE-D3(BJ)": 99.5, "ωB97M-V in C-PCM": 89.4}}, "net_reaction": {"about": "That bond's reaction with the neutral reagent, between separate molecules in the continuum with no explicit water, each at 1 mol/L but for water, which is pure. Against eight measured equilibria, ωB97M-V's net reactions are 28 kJ/mol (109%) too favourable for the four in which HF replaces a borate's OH, and 6 (47%) off on average for the rest.", "smiles": "O + O[Si](O[SiH3])(O[SiH3])O[SiH3] >> O[SiH3] + O[Si](O)(O[SiH3])O[SiH3]", "free_energy_at_25_C_kJ_per_mol": {"ωB97M-V": 3.9, "PBE0-D3(BJ)": 5.3, "r²SCAN-D4": 3.0, "LC-ωPBE-D3(BJ)": 7.3, "CCSD(T)": 6.0, "ωB97M-V in C-PCM": 4.2}, "energy_without_thermal_terms_by_ωB97M-V_kJ_per_mol": 19.4}, "other_saddles_or_held_points": {"about": "These are the structures' own B3LYP-D4 energies, with no thermal terms, above the reactants' complex. None is on the paths above.", "list": [{"between": ["the products' complex", "intermediate 2"], "is_a_saddle": true, "energy_kJ_per_mol": 56.1, "changing_bonds_ang": ["Si–O 1.93", "O–H 1.21", "F–H 1.14"]}]}, "starts_in_the_search": 9657, "series": ["Si–OSiH₃, with OH or OSiH₃ on the centre, in which what changes is the number of OSiH₃ groups on the centre", "Si(OSiH₃)₂R–OSiH₃, in which what changes is the group R on the centre", "Si(OH)–OSiH₃, with OSiH₃ or NHSiH₃ on the centre, in which what changes is the number of NHSiH₃ groups on the centre", "M(OSiH₃)₂(OH)–OSiH₃, in which what changes is the element M", "Si(OSiH₃)₂(OH)–OSiH₃ with each etchant"], "structures_ang": {"the separate cluster": ["O -2.136 1.673 -0.412", "Si -0.853 0.694 -0.181", "O -0.679 -0.334 -1.424", "Si -0.400 -1.881 -1.924", "O -1.164 -0.119 1.180", "Si -0.639 -0.753 2.608", "O 0.509 1.562 -0.025", "Si 2.131 1.660 -0.311", "H -2.162 2.243 -1.194", "H -0.120 -2.741 -0.749", "H 0.766 -1.879 -2.837", "H -1.598 -2.378 -2.639", "H -0.802 -2.225 2.562", "H 0.788 -0.408 2.813", "H -1.459 -0.191 3.706", "H 2.403 2.894 -1.083", "H 2.575 0.473 -1.080", "H 2.839 1.712 0.989"], "the reactants' complex": ["O -0.986 1.525 0.635", "Si 0.373 0.678 0.830", "O 0.120 -0.631 1.751", "Si 0.584 -2.151 2.189", "O 1.466 1.666 1.511", "Si 2.974 1.892 2.134", "O 0.975 0.151 -0.604", "Si 2.033 0.601 -1.799", "O -2.563 0.124 -2.400", "F -3.108 0.329 0.196", "O -2.555 -2.209 0.412", "O -0.764 -1.970 -1.686", "O -1.102 2.495 -2.113", "H -1.873 1.031 0.474", "H 1.871 -2.076 2.922", "H 0.752 -3.000 0.988", "H -0.461 -2.713 3.072", "H 3.122 3.327 2.463", "H 3.139 1.070 3.357", "H 3.989 1.495 1.128", "H 1.423 0.257 -3.102", "H 3.297 -0.151 -1.624", "H 2.303 2.055 -1.716", "H -2.863 0.219 -1.461", "H -1.919 -0.615 -2.344", "H -2.823 -1.249 0.375", "H -3.349 -2.702 0.158", "H -1.373 -2.153 -0.929", "H -0.105 -1.357 -1.315", "H -1.590 1.673 -2.352", "H -0.985 2.391 -1.150"], "saddle 1": ["O 1.452 -0.348 -1.474", "Si 0.736 0.448 -0.243", "O 1.552 0.696 1.165", "Si 2.187 2.052 1.857", "O -0.898 0.333 -0.095", "Si -2.132 1.413 -0.255", "O 0.850 2.016 -0.855", "Si 1.345 2.750 -2.229", "O 0.630 -1.626 0.710", "F -0.981 -3.232 -0.567", "O 1.027 -2.943 -2.150", "O -1.073 -1.304 2.904", "O -2.791 -2.491 1.127", "H 1.330 -1.319 -1.629", "H 3.255 2.640 1.012", "H 1.137 3.070 2.102", "H 2.771 1.635 3.154", "H -3.386 0.692 0.064", "H -2.209 1.937 -1.641", "H -1.966 2.548 0.686", "H 0.588 2.261 -3.410", "H 2.794 2.526 -2.471", "H 1.106 4.207 -2.079", "H 0.017 -2.243 0.225", "H 0.171 -1.475 1.567", "H 0.745 -2.932 -3.077", "H 0.200 -3.130 -1.621", "H -1.769 -1.706 2.324", "H -1.318 -0.370 2.978", "H -3.236 -3.280 1.468", "H -2.134 -2.826 0.450"], "intermediate 1": ["O 1.282 -0.314 -1.511", "Si 0.598 0.365 -0.167", "O 1.465 0.685 1.222", "Si 2.120 2.092 1.773", "O -1.063 0.468 -0.045", "Si -2.090 1.711 -0.379", "O 0.779 1.979 -0.771", "Si 1.382 2.669 -2.117", "O 0.437 -1.414 0.581", "F -1.034 -3.045 -0.624", "O 1.089 -3.016 -2.132", "O -0.898 -1.533 2.906", "O -2.727 -2.835 1.347", "H 1.277 -1.289 -1.648", "H 3.168 2.618 0.866", "H 1.090 3.136 1.994", "H 2.751 1.772 3.078", "H -3.459 1.210 -0.100", "H -2.025 2.126 -1.802", "H -1.834 2.888 0.486", "H 0.668 2.232 -3.346", "H 2.830 2.379 -2.296", "H 1.219 4.140 -1.989", "H -0.166 -2.059 0.073", "H 0.050 -1.391 1.500", "H 0.867 -3.069 -3.073", "H 0.227 -3.135 -1.650", "H -1.643 -1.998 2.445", "H -1.259 -0.671 3.164", "H -2.977 -3.720 1.650", "H -2.125 -2.981 0.565"], "saddle 2": ["O -0.437 0.999 1.214", "Si -0.552 -0.283 0.119", "O 0.339 -1.686 0.341", "Si -0.008 -3.065 1.166", "O -1.916 -0.952 1.018", "Si -3.430 -1.319 0.540", "O -1.507 -0.120 -1.252", "Si -1.256 -0.047 -2.870", "O 1.430 2.989 1.508", "F 3.700 1.608 1.588", "O 0.877 0.374 -0.758", "O 0.988 3.118 -1.180", "O 3.106 -0.108 0.078", "H -1.133 0.962 1.886", "H -0.216 -2.823 2.614", "H 1.176 -3.949 1.012", "H -1.186 -3.780 0.614", "H -4.220 -0.119 0.153", "H -4.124 -1.957 1.692", "H -3.473 -2.281 -0.593", "H -2.576 -0.216 -3.527", "H -0.688 1.260 -3.288", "H -0.353 -1.132 -3.330", "H 0.760 2.265 1.482", "H 2.297 2.516 1.583", "H 2.056 0.104 -0.303", "H 0.855 1.335 -0.973", "H 1.788 3.349 -1.674", "H 1.232 3.222 -0.224", "H 3.400 0.692 0.814", "H 3.071 -0.954 0.552"], "intermediate 2": ["O 0.293 1.371 -0.404", "Si -0.189 0.087 0.590", "O -0.210 0.242 2.264", "Si -1.411 0.495 3.353", "O -1.859 0.621 0.462", "Si -2.643 1.982 0.041", "O 1.501 -0.468 0.683", "Si 2.318 -0.961 2.014", "O 2.832 -0.749 -1.649", "F -0.500 -1.331 -4.003", "O 0.709 -2.319 -2.208", "O -0.616 -1.419 -0.068", "O -0.223 1.333 -3.177", "H 1.256 1.442 -0.477", "H -2.469 -0.543 3.263", "H -0.790 0.418 4.699", "H -2.035 1.833 3.205", "H -4.034 1.903 0.562", "H -2.722 2.154 -1.434", "H -2.017 3.208 0.608", "H 1.611 -2.030 2.767", "H 2.638 0.148 2.950", "H 3.610 -1.525 1.538", "H 2.754 0.082 -2.143", "H 2.389 -0.575 -0.777", "H 0.039 -1.787 -3.215", "H 1.559 -1.807 -2.127", "H 0.210 -2.057 -1.384", "H -1.562 -1.452 -0.275", "H -0.098 1.300 -2.205", "H -0.343 0.404 -3.454"], "saddle 3": ["O -0.716 1.093 -1.250", "Si -0.362 0.499 0.282", "O -1.552 0.564 1.450", "Si -2.007 1.695 2.557", "O 0.386 1.973 0.786", "Si 1.764 2.403 1.544", "O -1.210 -1.097 -0.253", "Si -2.621 -1.658 0.446", "O 1.043 -0.376 0.548", "F -0.326 -2.413 -1.987", "O 2.900 -0.259 -1.605", "O 2.253 -3.054 -1.303", "O 0.656 -0.227 -3.318", "H -0.424 2.013 -1.342", "H -2.384 2.971 1.901", "H -3.190 1.144 3.259", "H -0.934 1.951 3.548", "H 1.977 1.641 2.803", "H 2.957 2.207 0.679", "H 1.671 3.846 1.887", "H -2.946 -2.888 -0.321", "H -3.743 -0.707 0.291", "H -2.439 -2.037 1.864", "H -0.762 -1.754 -1.135", "H 0.967 -1.337 0.450", "H 0.354 -1.120 -3.051", "H 2.382 -0.149 -0.781", "H 2.637 -2.159 -1.412", "H 1.310 -2.916 -1.533", "H 2.211 -0.195 -2.305", "H 0.150 0.344 -2.699"], "intermediate 3": ["O 0.937 -0.604 0.501", "Si -0.253 0.531 0.319", "O -1.717 0.328 1.081", "Si -2.410 0.970 2.431", "O 0.394 1.598 1.493", "Si 1.555 1.528 2.639", "O -1.109 -0.651 -1.024", "Si -2.669 -1.245 -0.845", "O -0.169 1.631 -0.940", "F 0.152 -1.510 -2.907", "O 3.305 0.168 -0.924", "O 1.104 -2.938 -0.928", "O 1.528 0.751 -3.042", "H 0.903 -1.462 0.012", "H -2.566 2.439 2.305", "H -3.748 0.345 2.555", "H -1.615 0.663 3.644", "H 1.444 2.749 3.477", "H 1.400 0.342 3.520", "H 2.917 1.492 2.045", "H -3.671 -0.160 -0.831", "H -2.799 -2.115 0.342", "H -2.884 -2.071 -2.060", "H -0.566 -0.990 -1.865", "H 0.216 2.472 -0.649", "H 0.948 1.207 -2.396", "H 2.601 -0.092 -0.298", "H 2.051 -3.119 -1.022", "H 0.834 -2.507 -1.779", "H 2.798 0.380 -1.740", "H 1.091 -0.132 -3.118"], "saddle 4": ["O 0.918 -0.577 0.500", "Si -0.187 0.629 0.393", "O -1.671 0.392 1.066", "Si -2.452 0.928 2.416", "O 0.471 1.654 1.555", "Si 1.633 1.592 2.707", "O -1.159 -0.647 -1.128", "Si -2.675 -1.282 -0.872", "O -0.122 1.665 -0.907", "F 0.172 -1.564 -3.014", "O 3.325 0.123 -0.931", "O 1.038 -2.864 -0.943", "O 1.526 0.692 -3.019", "H 0.854 -1.417 -0.024", "H -2.652 2.395 2.357", "H -3.767 0.248 2.447", "H -1.688 0.584 3.639", "H 1.537 2.832 3.516", "H 1.448 0.421 3.601", "H 2.987 1.517 2.103", "H -3.703 -0.220 -0.803", "H -2.727 -2.125 0.344", "H -2.966 -2.142 -2.049", "H -0.630 -0.993 -1.936", "H 0.261 2.523 -0.667", "H 0.951 1.152 -2.373", "H 2.630 -0.119 -0.288", "H 1.981 -3.075 -1.012", "H 0.791 -2.464 -1.821", "H 2.802 0.326 -1.741", "H 1.077 -0.187 -3.115"], "the products' complex": ["O 1.552 0.064 0.620", "Si 0.172 0.932 0.572", "O -0.871 0.333 1.674", "Si -2.117 0.726 2.679", "O 0.554 2.454 1.009", "Si 0.905 3.959 0.436", "O -1.171 -2.650 -0.577", "Si -2.509 -2.570 0.380", "O -0.497 1.009 -0.902", "F -0.697 -1.009 -2.403", "O 3.240 0.629 -1.543", "O 1.887 -1.603 -2.651", "O 1.517 -2.496 -0.027", "H 1.525 -0.927 0.444", "H -2.573 -0.511 3.350", "H -1.652 1.703 3.693", "H -3.235 1.320 1.906", "H -0.327 4.609 -0.070", "H 1.463 4.751 1.556", "H 1.900 3.867 -0.661", "H -3.514 -3.584 -0.037", "H -3.143 -1.230 0.309", "H -2.101 -2.860 1.775", "H -1.040 -1.999 -1.348", "H -0.578 0.201 -1.503", "H 1.770 -2.322 -0.965", "H 2.713 0.518 -0.720", "H 2.366 -0.786 -2.390", "H 0.929 -1.354 -2.631", "H 2.982 1.499 -1.884", "H 0.549 -2.671 -0.091"], "saddle 5": ["O 1.850 -1.655 -0.361", "Si 0.870 -0.331 -0.386", "O 1.339 1.040 0.382", "Si 1.650 2.580 -0.120", "O -0.763 -0.531 -0.546", "Si -1.656 -0.944 -1.884", "O 1.202 0.120 -1.975", "Si 2.286 -0.212 -3.156", "O 0.391 -0.920 1.693", "F -1.259 -2.672 2.000", "O -3.486 -1.275 2.012", "O -0.534 1.259 3.142", "O -2.384 1.214 1.069", "H 1.847 -2.210 0.431", "H 1.860 3.395 1.099", "H 2.871 2.628 -0.959", "H 0.504 3.122 -0.888", "H -1.827 0.222 -2.780", "H -1.000 -2.051 -2.618", "H -2.979 -1.382 -1.387", "H 2.104 -1.589 -3.680", "H 3.680 -0.071 -2.663", "H 2.067 0.754 -4.260", "H -0.306 -1.700 1.822", "H 1.158 -1.137 2.245", "H -3.195 -0.391 1.707", "H -2.653 -1.819 2.006", "H -0.147 0.503 2.639", "H 0.123 1.967 3.072", "H -1.796 0.688 0.493", "H -1.816 1.396 1.851"]}, "run_times": ["search by a learned potential (OrbMol-v2) plus a model of solvation (31 atoms): 970 s on 32 vCPUs (AMD EPYC).", "convergence of saddles, with the descents to their ends, by B3LYP-D4 in C-PCM water, in PySCF, 6 runs (31 atoms): 329 to 989 s each on 16 vCPUs (AMD EPYC, Intel Xeon).", "relaxation of the lowest candidates by B3LYP-D4 in C-PCM water, in PySCF, 5 runs (31 atoms): 417 to 802 s each on 16 vCPUs (AMD EPYC).", "vibrations by B3LYP-D4 in C-PCM water, in PySCF, 10 runs (31 atoms): 699 to 1,021 s each on 32 vCPUs (AMD EPYC).", "search by a learned potential (OrbMol-v2) plus a model of solvation, 3 runs (13 to 18 atoms): 133 to 417 s each on 16 vCPUs (AMD EPYC).", "relaxation of the lowest candidates by B3LYP-D4 in C-PCM water, in PySCF (18 atoms): 395 s on 8 vCPUs (AMD EPYC).", "vibrations by B3LYP-D4 in C-PCM water, in PySCF, 2 runs (15 to 18 atoms): 145 to 315 s each on 16 vCPUs (AMD EPYC).", "relaxation of the lowest candidates by B3LYP-D4 in C-PCM water, in PySCF, 4 runs (3 to 15 atoms): 17 to 315 s each on 4 vCPUs (AMD EPYC, Intel Xeon).", "vibrations by B3LYP-D4 in C-PCM water, in PySCF, 3 runs (3 to 13 atoms): 7 to 176 s each on 4 vCPUs (AMD EPYC).", "search by a learned potential (OrbMol-v2) plus a model of solvation, 2 runs (3 to 6 atoms): 10 to 18 s each on 4 vCPUs (AMD EPYC).", "def2-TZVPD single points in PySCF, in four functionals in SMD water, and in ωB97M-V also in C-PCM and a vacuum, 10 runs (31 atoms): 669 to 1,211 s each on 8 vCPUs (AMD EPYC, Intel Xeon).", "def2-TZVPD single points in PySCF, in four functionals in SMD water, and in ωB97M-V also in C-PCM and a vacuum, 5 runs (3 to 18 atoms): 18 to 286 s each on 4 vCPUs (AMD EPYC)."]}